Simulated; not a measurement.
{"property": "how strain changes a hop's barrier", "host": "hexagonal La2O3", "formula": "La2O3", "defect": "an interstitial K", "symbol": "K_i", "method": "Plane-wave PAW DFT, in a supercell of 120 sites with one k-point away from Γ, Gaussian smearing of 0.01 eV and no symmetry, at 0 K and without vibrations, dispersion or spin–orbit coupling. The starts are the lowest form and the highest saddle of the lowest path for long-range travel that a search with elastic bands had found in r²SCAN, without strain and with an older build. r²SCAN relaxed the atoms to 0.005 eV/Å without strain, and to 0.01 at each strain of the series. The saddle, to twice those forces, came from a minimum-mode search that tested its curvature and order once but not its ends, and was mostly followed by relaxations across that mode and our own Newton steps along it. HSE06 and PBEsol each moved the atoms again, without strain. Each method has its own lattice and elastic constants, and its cutoff's middle is 570 eV in r²SCAN, 510 eV in HSE06 and 510 eV in PBEsol. Each relaxed cell was searched for lower electronic states. A strained one starts from the unstrained structure and magnetic order, so another form may come lower under strain. Dipoles come from the stress less the perfect supercell's, averaged over the defect's own symmetry. Charged formation energies have Kumagai and Oba's correction, with r²SCAN's static permittivity and its slope in the strain. Their dipoles take the band edge's own slope, in place of the program's estimated offset. A barrier is a plain difference of energies.", "known_error": "This kind missed its check against measurements. The main methods missed five measured migration volumes, all small, by 93% of their mean size on average. Only one was in a host with a gap, germanium, where r²SCAN has the right sign but over twice the size. No saddle's anisotropy was checked. A migration volume can depend on the supercell's size, mostly in oxides and Ge. In r²SCAN a larger supercell changed 13 of 77 migration volumes by over 10% and 0.5 Å³, with a median of 19% among those. Ten of them were among the 32 in oxides, and two among the five in Ge.", "definitions": "Strain and stress are positive in tension. The conventional cell's a lies along x and its b in the plane of x and y, and tensors are listed as xx, yy, zz, yz, xz and xy. The elastic dipole is minus the formation energy's slope in the strain, with the atoms' chemical potentials fixed. The relaxation volume is that energy's slope in the pressure, where 1 Å³ is 6.24 meV/GPa. It's the crystal's change of volume at a fixed number of sites. An atom's listed neighbours are only its nearest, and may leave out bonds that are over about a tenth longer. A charged defect's values depend on where its electrons go, and have the Fermi level tied to the valence band's top unless they name the conduction band. Where a strain splits either edge, dipoles and slopes take its mean. In this host two valleys of the valence band's top are nearly level, so its slope is a blend of theirs. The barrier is the saddle's energy over the lowest form's, which needn't lie beside it, and leaves out the defect's formation. The migration dipole is the saddle's less the mean over the lowest form's orientations, and a positive migration volume means that pressure raises the barrier. Under biaxial strain the crystal is a film on the named plane with a free face, and under uniaxial stress a bar along the named direction with free sides, both by linear elasticity. Slopes are for the printed orientation under each equivalent plane or direction. The series takes at each sign the one that lowers the energy most, as if the defect could turn, and does so for the form and the saddle separately, so it gives the easiest copy of this hop, which needn't be enough for long-range travel. The barrier's slopes hold only while a strain splits the lowest form's orientations by less than kT.", "notes": ["The search for this path had a lower r²SCAN barrier in a larger supercell, so the barrier here, and any rate from it, probably depends on the cell's size.", "This charge needn't be the stable one at a given Fermi level.", "Without strain, one such path runs only within one plane, or any equivalent one, and the search found none as low that spreads further."], "host_crystal": {"space_group": "P-3m1", "a_b_c_Å": {"r²SCAN": [3.935, 3.935, 6.127], "HSE06": [3.919, 3.919, 6.139], "PBEsol": [3.906, 3.906, 6.041]}, "volume_per_atom_Å3": {"r²SCAN": 16.43, "HSE06": 16.33, "PBEsol": 15.97}, "bulk_modulus_GPa": {"r²SCAN": 116, "HSE06": 117, "PBEsol": 117}, "elastic_constants_in_r²SCAN_GPa": {"C11": 212, "C12": 127, "C13": 85, "C14": 31, "C24": -31, "C33": 134, "C44": 64, "C56": 31, "C66": 43}, "band_gap_eV": {"r²SCAN": 4.23, "HSE06": 5.28, "PBEsol": 3.77}, "gap_under_pressure_meV_per_GPa": {"r²SCAN": 1.8, "HSE06": 5.2, "PBEsol": 2.1}}, "lowest_form": {"charge": 1, "net_spin_μB": 0, "structure_in_r²SCAN": {"point_group_within_0.1_Å": "-3m", "in_words": "One K lies between the sites, with 6 O at 2.49 to 2.50 Å and 6 La at 2.92 to 2.93 Å.", "nearest_atoms_Å": ["K 0.00 0.00 0.00", "O 0.00 -2.32 -0.92", "O 0.00 2.32 0.92", "O 2.00 -1.16 0.94", "O 2.00 1.16 -0.94", "O -2.00 -1.16 0.94", "O -2.00 1.16 -0.94", "La -2.10 1.22 1.64", "La 2.10 -1.22 -1.64", "La 0.00 2.43 -1.64", "La -2.10 -1.22 -1.64", "La 2.10 1.22 1.64", "La 0.00 -2.43 1.64"]}, "Bader_charges_and_volumes_in_r²SCAN": "K +0.73 e and 12.3 Å³; the perfect host's La +2.09 e and 18.8 Å³; the perfect host's O -1.39 e and 14.8 Å³", "elastic_dipole_eV": {"r²SCAN": [12.7, 12.7, 8.0, 0.0, 0.0, 0.0], "HSE06": [13.6, 13.6, 8.1, 0.0, 0.0, 0.0], "PBEsol": [13.7, 13.7, 6.4, 0.0, 0.0, 0.0]}, "relaxation_volume_Å3": {"r²SCAN": 13.4, "HSE06": 14.0, "PBEsol": 12.2}, "relaxation_volume_with_the_Fermi_level_at_the_conduction_band_Å3": {"r²SCAN": 13.7, "HSE06": 14.9, "PBEsol": 12.6}}, "saddle": {"charge": 1, "net_spin_μB": 0, "structure_in_r²SCAN": {"point_group_within_0.1_Å": "-1", "in_words": "One K lies between the sites, with 2 O at 2.38 Å, 2 La at 2.74 Å and 4 O at 2.83 Å. One O has 4 La at 2.36 to 2.53 Å, 1 K at 2.38 Å and 1 O at 2.82 Å, and lies 1.20 Å from a site of O, which in the perfect crystal has 4 neighbours at a mean 2.39 Å. The host's other largest moves are O by 1.20 Å, La by 0.85 Å, La by 0.85 Å and O by 0.44 Å.", "nearest_atoms_Å": ["O 0.48 0.29 1.05", "K -0.48 -0.29 -1.05", "La 0.52 2.61 0.60", "O -1.45 -0.88 -3.14", "La 2.54 -0.83 0.60", "La 0.55 0.29 3.53", "La -1.70 -0.95 1.32", "La 0.73 0.37 -3.42", "O 2.78 1.54 2.10", "O -3.16 0.10 -0.23", "O 0.52 2.22 -1.87", "O 2.19 -0.69 -1.86", "O -1.48 -2.81 -0.22", "O 0.88 -2.15 -4.24"]}, "Bader_charges_and_volumes_in_r²SCAN": "K +0.76 e and 15.5 Å³; O -1.38 e and 12.8 Å³", "elastic_dipole_eV": {"r²SCAN": [16.7, 11.8, 33.2, -1.7, -1.6, 2.1], "HSE06": [18.0, 13.1, 32.9, -1.7, -1.7, 2.3], "PBEsol": [17.5, 12.5, 32.3, -1.8, -1.7, 2.1]}, "relaxation_volume_Å3": {"r²SCAN": 36.4, "HSE06": 35.9, "PBEsol": 35.9}, "relaxation_volume_with_the_Fermi_level_at_the_conduction_band_Å3": {"r²SCAN": 36.7, "HSE06": 36.7, "PBEsol": 36.3}}, "hop": {"largest_moves_between_its_ends": "K by (2.0, -3.4, 0.0) Å", "barrier_eV": {"r²SCAN": 1.31, "HSE06": 1.09, "PBEsol": 1.35}, "migration_dipole_eV": {"r²SCAN": [4.0, -0.9, 25.2, -1.7, -1.6, 2.1], "HSE06": [4.4, -0.6, 24.7, -1.7, -1.7, 2.3], "PBEsol": [3.9, -1.1, 25.9, -1.8, -1.7, 2.1]}, "migration_volume_Å3": {"r²SCAN": 22.9, "HSE06": 21.8, "PBEsol": 23.7}, "slopes_of_the_barrier": {"meV_per_%_of_biaxial_strain": {"(0 0 1)": {"r²SCAN": 291, "HSE06": 260, "PBEsol": 308}}, "meV_per_%_of_strain_under_uniaxial_stress": {"[1 0 0]": {"r²SCAN": 3, "HSE06": -13, "PBEsol": 8}, "[1 1 0]": {"r²SCAN": 42, "HSE06": 26, "PBEsol": 47}, "[0 1 0]": {"r²SCAN": 122, "HSE06": 120, "PBEsol": 128}}}, "classical_rates_with_an_assumed_prefactor_of_1e13_per_s": {"at_400_°C": {"log10_of_hops_per_s": {"r²SCAN": 3.2, "HSE06": 4.8, "PBEsol": 2.9}, "factor_at_1_GPa_of_pressure": {"r²SCAN": 0.085, "HSE06": 0.095, "PBEsol": 0.078}, "range_of_the_methods_in_decades": 2.0}}}, "agreement_of_the_methods": "Each of the defect's volumes and slopes has 3 methods. Of the 9 that aren't close to zero, they differ on the sign of 1 (the uniaxial slope for the barrier on [1 0 0]), and their range is a median 13% of the largest size.", "series_in_r²SCAN": {"hydrostatic_pressure": {"volume_change_%": [-1.5, 0.0, 1.5], "pressure_GPa": [1.79, 0.0, -1.68], "lowest_form": {"mean_distance_from_K_to_its_6_nearest_O_Å": [2.487, 2.495, 2.504]}, "saddle": {"mean_distance_from_K_to_its_2_nearest_O_Å": [2.359, 2.379, 2.4]}, "barrier_eV": [1.565, 1.308, 1.067]}, "biaxial_strain_on_(0 0 1)": {"strain_%": [-2.0, -1.0, 0.0, 1.0, 2.0], "stress_GPa": [-5.02, -2.41, 0.0, 2.2, 4.2], "volume_change_per_unit_strain": 0.73, "lowest_form": {"mean_distance_from_K_to_its_6_nearest_O_Å": [2.456, 2.474, 2.495, 2.517, 2.542]}, "saddle": {"mean_distance_from_K_to_its_2_nearest_O_Å": [2.387, 2.383, 2.379, 2.376, 2.375]}, "barrier_eV": [0.692, 1.008, 1.308, 1.586, 1.836]}, "uniaxial_stress_along_[1 0 0]_unless_another_is_named": {"strain_%": [-1.0, 0.0, 1.0], "stress_GPa": [-0.89, 0.0, 0.87], "volume_change_per_unit_strain": 0.14, "lowest_form": {"mean_distance_from_K_to_its_6_nearest_O_Å": [2.491, 2.495, 2.499]}, "saddle": {"direction": ["[0 1 0]", null, "[1 0 0]"], "mean_distance_from_K_to_its_2_nearest_O_Å": [2.383, 2.379, 2.381]}, "barrier_eV": [1.184, 1.308, 1.294]}}, "run_times": ["r²SCAN relaxation and search for lower states of the perfect supercell, in the DFT code (120 atoms): 177 s on 8 vCPUs (AMD EPYC).", "r²SCAN relaxation and search for lower states, in the DFT code (121 atoms): 1,023 s on 8 vCPUs (Intel Xeon).", "r²SCAN relaxations and searches for lower states under strain of the perfect supercell, in the DFT code, 4 runs (120 atoms): 318 to 698 s each on 8 vCPUs (AMD EPYC).", "r²SCAN relaxations and searches for lower states under strain, in the DFT code (121 atoms): 1,305 s on 8 vCPUs (AMD EPYC).", "r²SCAN saddle search and search for lower states, in the DFT code (121 atoms): 1,031 s on 8 vCPUs (AMD EPYC).", "r²SCAN saddle searches and searches for lower states under strain, in the DFT code (121 atoms): 5,099 s on 8 vCPUs (Intel Xeon).", "HSE06 relaxation and search for lower states of the perfect supercell, in the DFT code (120 atoms): 48 s on one H200.", "HSE06 relaxation and search for lower states, in the DFT code (121 atoms): 61 s on one H100.", "HSE06 saddle search and search for lower states, in the DFT code (121 atoms): 31 s on one H100.", "PBEsol relaxation and search for lower states of the perfect supercell, in the DFT code (120 atoms): 154 s on 8 vCPUs (AMD EPYC).", "PBEsol relaxation and search for lower states, in the DFT code (121 atoms): 191 s on 8 vCPUs (Intel Xeon).", "PBEsol saddle search and search for lower states, in the DFT code (121 atoms): 406 s on 8 vCPUs (Intel Xeon)."]}